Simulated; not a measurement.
{"series": "Ions by the loss of tBu from MH(tBu)2, in the gas", "what_changes": "the central atom, M", "about": "These values are gathered from the members' own records, and the series may have further members that aren't given here. A pair of members is compared in the methods that have both. The methods disagree on it if two put it in opposite orders, each by more than any stated margin, and it's otherwise too close to tell if one is within that margin. Signs are counted likewise. A percentage is null where the mean size is within the margin. Agreement between methods doesn't show that they're right.", "quantities": [{"quantity": "the threshold at 0 K of dissociative attachment, with the electron on what is lost, in eV", "methods_and_checks": ["A threshold is the least energy that an electron has to bring for the parts at rest, with no barrier or resonance calculated, and a negative one means that the step gives out energy. Single points in PySCF, in a triple-zeta basis with diffuse functions (quadruple zeta for CCSD(T)), on ωB97X-D3(BJ) structures, with a shared spin–orbit shift and, unless the value is vertical, zero-point energy. A member may never have been made. Each ion has the lowest form that any start reached. Other isomers weren't searched for, and may lie lower. Thresholds of attachment aren't checked against measurements."], "members": [{"member": "e⁻ + ScH(tBu)2 → ScH(tBu) + tBu⁻", "note": "ScH(tBu)2 has 1 further Sc–H contact at a bonding distance (2.30 Å) and 1 further Sc–C contact at a bonding distance (2.42 Å).", "ωB97M-V": 2.74, "PBE0-D3(BJ)": 2.72, "r²SCAN-D4": 2.66, "B2GP-PLYP-D3(BJ)": 2.8}, {"member": "e⁻ + YH(tBu)2 → YH(tBu) + tBu⁻", "note": "YH(tBu)2 has 2 further Y–C contacts at a bonding distance (2.69, 2.72 Å) and 2 further Y–H contacts at a bonding distance (2.40, 2.41 Å). YH(tBu) has 1 further Y–C contact at a bonding distance (2.79 Å) and 2 further Y–H contacts at a bonding distance (2.50, 2.51 Å).", "ωB97M-V": 2.68, "PBE0-D3(BJ)": 2.58, "r²SCAN-D4": 2.47, "B2GP-PLYP-D3(BJ)": 2.66}, {"member": "e⁻ + LaH(tBu)2 → LaH(tBu) + tBu⁻", "note": "LaH(tBu)2 has 2 further La–C contacts at a bonding distance (2.88, 2.90 Å) and 2 further La–H contacts at a bonding distance (2.54, 2.55 Å). LaH(tBu) has 2 further La–C contacts at a bonding distance (2.94, 2.95 Å) and 2 further La–H contacts at a bonding distance (2.65, 2.67 Å).", "ωB97M-V": 2.64, "PBE0-D3(BJ)": 2.55, "r²SCAN-D4": 2.42, "B2GP-PLYP-D3(BJ)": 2.62}, {"member": "e⁻ + BH(tBu)2 → BH(tBu) + tBu⁻", "ωB97M-V": 4.17, "PBE0-D3(BJ)": 4.0, "r²SCAN-D4": 3.78, "B2GP-PLYP-D3(BJ)": 4.03, "CCSD(T)": 4.03}, {"member": "e⁻ + SbH(tBu)2 → SbH(tBu) + tBu⁻", "ωB97M-V": 2.16, "PBE0-D3(BJ)": 2.14, "r²SCAN-D4": 1.95, "B2GP-PLYP-D3(BJ)": 2.16, "CCSD(T)": 2.09}], "agreement": {"margin": 0.05, "all methods": {"on_each_member's_sign": {"agree": 5, "disagree": 0}, "on_each_pair's_order": {"agree": 9, "disagree": 0, "too_close_to_tell": 1}}, "PBE0-D3(BJ) against ωB97M-V": {"on_each_member's_sign": {"agree": 5, "disagree": 0}, "on_each_pair's_order": {"agree": 9, "disagree": 0, "too_close_to_tell": 1}, "mean_difference": -0.08, "mean_absolute_difference_as_percent_of_the_mean_size": 2.8, "mean_absolute_difference_in_changes_between_members_as_percent_of_their_mean_size": 9.2}, "r²SCAN-D4 against ωB97M-V": {"on_each_member's_sign": {"agree": 5, "disagree": 0}, "on_each_pair's_order": {"agree": 9, "disagree": 0, "too_close_to_tell": 1}, "mean_difference": -0.222, "mean_absolute_difference_as_percent_of_the_mean_size": 7.7, "mean_absolute_difference_in_changes_between_members_as_percent_of_their_mean_size": 15.3}, "B2GP-PLYP-D3(BJ) against ωB97M-V": {"on_each_member's_sign": {"agree": 5, "disagree": 0}, "on_each_pair's_order": {"agree": 9, "disagree": 0, "too_close_to_tell": 1}, "mean_difference": -0.024, "mean_absolute_difference_as_percent_of_the_mean_size": 1.7, "mean_absolute_difference_in_changes_between_members_as_percent_of_their_mean_size": 10.2}, "CCSD(T) against ωB97M-V": {"on_each_member's_sign": {"agree": 2, "disagree": 0}, "on_each_pair's_order": {"agree": 1, "disagree": 0}, "mean_difference": -0.105, "mean_absolute_difference_as_percent_of_the_mean_size": 3.3, "mean_absolute_difference_in_changes_between_members_as_percent_of_their_mean_size": 3.5}}}, {"quantity": "the threshold at 0 K of dissociative ionisation, in eV", "methods_and_checks": ["A threshold is the least energy that an electron has to bring for the parts at rest, with no barrier or resonance calculated, and a negative one means that the step gives out energy. Single points in PySCF, in a triple-zeta basis with diffuse functions (quadruple zeta for CCSD(T)), on ωB97X-D3(BJ) structures, with a shared spin–orbit shift and, unless the value is vertical, zero-point energy. A member may never have been made. Each ion has the lowest form that any start reached. Other isomers weren't searched for, and may lie lower. The check that follows covers only the members that are marked as within it. On 16 measured thresholds of dissociative ionisation (of halomethanes, three hydrides and three carbonyls), ωB97M-V is off by a mean of 0.25 eV (2.1%), which passes the limit of 3% that was set beforehand, as do its trends."], "members": [{"member": "e⁻ + ScH(tBu)2 → ScH(tBu)⁺ + tBu + 2 e⁻", "note": "ScH(tBu)2 has 1 further Sc–H contact at a bonding distance (2.30 Å) and 1 further Sc–C contact at a bonding distance (2.42 Å).", "ωB97M-V": 8.16, "PBE0-D3(BJ)": 8.05, "r²SCAN-D4": 7.98, "B2GP-PLYP-D3(BJ)": 8.23}, {"member": "e⁻ + YH(tBu)2 → YH(tBu)⁺ + tBu + 2 e⁻", "note": "YH(tBu)2 has 2 further Y–C contacts at a bonding distance (2.69, 2.72 Å) and 2 further Y–H contacts at a bonding distance (2.40, 2.41 Å).", "ωB97M-V": 7.89, "PBE0-D3(BJ)": 7.73, "r²SCAN-D4": 7.65, "B2GP-PLYP-D3(BJ)": 7.91}, {"member": "e⁻ + LaH(tBu)2 → LaH(tBu)⁺ (rearranged) + tBu + 2 e⁻", "note": "LaH(tBu)2 has 2 further La–C contacts at a bonding distance (2.88, 2.90 Å) and 2 further La–H contacts at a bonding distance (2.54, 2.55 Å). LaH(tBu)⁺ has 1 new La–C contact at a bonding distance (2.82 Å) and 1 new La–H contact at a bonding distance (2.49 Å). So this value isn't comparable with an intact ion's.", "ωB97M-V": 7.25, "PBE0-D3(BJ)": 7.12, "r²SCAN-D4": 7.03, "B2GP-PLYP-D3(BJ)": 7.3}, {"member": "e⁻ + BH(tBu)2 → BH(tBu)⁺ (rearranged) + tBu + 2 e⁻", "note": "BH(tBu)⁺ has 1 stretched or broken C–C bond (2.72 Å) and 1 new B–C contact at a bonding distance (1.55 Å). So this value isn't comparable with an intact ion's."}, {"member": "e⁻ + SbH(tBu)2 → SbH(tBu)⁺ (rearranged) + tBu + 2 e⁻", "note": "SbH(tBu)⁺ has 1 new Sb–C contact at a bonding distance (2.46 Å). So this value isn't comparable with an intact ion's.", "ωB97M-V": 9.55, "PBE0-D3(BJ)": 9.39, "B2GP-PLYP-D3(BJ)": 9.55, "CCSD(T)": 9.66}]}, {"quantity": "the threshold at 0 K of dissociative attachment, with the electron on what remains, in eV", "methods_and_checks": ["A threshold is the least energy that an electron has to bring for the parts at rest, with no barrier or resonance calculated, and a negative one means that the step gives out energy. Single points in PySCF, in a triple-zeta basis with diffuse functions (quadruple zeta for CCSD(T)), on ωB97X-D3(BJ) structures, with a shared spin–orbit shift and, unless the value is vertical, zero-point energy. A member may never have been made. Each ion has the lowest form that any start reached. Other isomers weren't searched for, and may lie lower. Thresholds of attachment aren't checked against measurements."], "members": [{"member": "e⁻ + ScH(tBu)2 → ScH(tBu)⁻ + tBu", "note": "ScH(tBu)2 has 1 further Sc–H contact at a bonding distance (2.30 Å) and 1 further Sc–C contact at a bonding distance (2.42 Å). In ωB97M-V, ScH(tBu)⁻ is a mixture of spins (⟨S²⟩ is 0.23, against 0.00 for a pure singlet), and no energy is corrected for that.", "ωB97M-V": 1.97, "PBE0-D3(BJ)": 1.84, "r²SCAN-D4": 1.75, "B2GP-PLYP-D3(BJ)": 2.1}, {"member": "e⁻ + YH(tBu)2 → YH(tBu)⁻ (rearranged) + tBu", "note": "YH(tBu)2 has 2 further Y–C contacts at a bonding distance (2.69, 2.72 Å) and 2 further Y–H contacts at a bonding distance (2.40, 2.41 Å). YH(tBu)⁻ has 2 stretched or broken Y–H bonds (3.43, 3.47 Å). So this value isn't comparable with an intact ion's.", "ωB97M-V": 1.76, "PBE0-D3(BJ)": 1.66, "r²SCAN-D4": 1.64, "B2GP-PLYP-D3(BJ)": 1.71}, {"member": "e⁻ + LaH(tBu)2 → LaH(tBu)⁻ + tBu", "note": "LaH(tBu)2 has 2 further La–C contacts at a bonding distance (2.88, 2.90 Å) and 2 further La–H contacts at a bonding distance (2.54, 2.55 Å).", "ωB97M-V": 1.81, "PBE0-D3(BJ)": 1.69, "r²SCAN-D4": 1.47, "B2GP-PLYP-D3(BJ)": 1.79}, {"member": "e⁻ + BH(tBu)2 → BH(tBu)⁻ + tBu", "note": "The methods disagree on the spin of BH(tBu)⁻: the triplet is lower in PBE0-D3(BJ) and r²SCAN-D4, by up to 0.21 eV. The relaxed BH(tBu)⁻ is taken as the singlet in every method.", "ωB97M-V": 3.74, "PBE0-D3(BJ)": 3.68, "r²SCAN-D4": 3.49, "B2GP-PLYP-D3(BJ)": 3.78, "CCSD(T)": 3.7}, {"member": "e⁻ + SbH(tBu)2 → SbH(tBu)⁻ + tBu", "ωB97M-V": 0.8, "PBE0-D3(BJ)": 0.74, "r²SCAN-D4": 0.55, "B2GP-PLYP-D3(BJ)": 0.86, "CCSD(T)": 0.81}], "agreement": {"margin": 0.05, "all methods": {"on_each_member's_sign": {"agree": 5, "disagree": 0}, "on_each_pair's_order": {"agree": 9, "disagree": 1}}, "PBE0-D3(BJ) against ωB97M-V": {"on_each_member's_sign": {"agree": 5, "disagree": 0}, "on_each_pair's_order": {"agree": 9, "disagree": 0, "too_close_to_tell": 1}, "mean_difference": -0.094, "mean_absolute_difference_as_percent_of_the_mean_size": 4.7, "mean_absolute_difference_in_changes_between_members_as_percent_of_their_mean_size": 3.3}, "r²SCAN-D4 against ωB97M-V": {"on_each_member's_sign": {"agree": 5, "disagree": 0}, "on_each_pair's_order": {"agree": 9, "disagree": 0, "too_close_to_tell": 1}, "mean_difference": -0.236, "mean_absolute_difference_as_percent_of_the_mean_size": 11.7, "mean_absolute_difference_in_changes_between_members_as_percent_of_their_mean_size": 7.7}, "B2GP-PLYP-D3(BJ) against ωB97M-V": {"on_each_member's_sign": {"agree": 5, "disagree": 0}, "on_each_pair's_order": {"agree": 9, "disagree": 0, "too_close_to_tell": 1}, "mean_difference": 0.032, "mean_absolute_difference_as_percent_of_the_mean_size": 3.0, "mean_absolute_difference_in_changes_between_members_as_percent_of_their_mean_size": 7.2}, "CCSD(T) against ωB97M-V": {"on_each_member's_sign": {"agree": 2, "disagree": 0}, "on_each_pair's_order": {"agree": 1, "disagree": 0}, "mean_difference": -0.015, "mean_absolute_difference_as_percent_of_the_mean_size": 1.1, "mean_absolute_difference_in_changes_between_members_as_percent_of_their_mean_size": 1.7}}}]}